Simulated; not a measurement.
{"reaction": "InH2(NiPr2) → InH2 + NiPr2", "what": "Loss of NiPr2 from (diisopropylamido)dihydridoindium as a radical, in the gas", "ligands": {"NiPr2": "diisopropylamido"}, "about": "Each species is calculated as one uncharged molecule in vacuum, in its lowest form found, whatever its form in a real solid, liquid or vapour. Molecules are chosen to fill series, and some have never been made.", "series": ["Loss of NiPr2 from MH2(NiPr2) as a radical, in the gas", "Loss of X from InH2X as a radical, in the gas", "Loss of NiPr2 from In(NiPr2)Z2 as a radical, in the gas"], "method": {"program": "The DFT code, in Gaussian basis sets, with all electrons and scalar relativity (X2C).", "structures": "Shapes, conformers and spins were searched with the learned potential OrbMol-v2. The lowest few of each spin were then relaxed in PBE0-D3(BJ), which also gave the harmonic vibrations. That used x2c-TZVPPall on C and H, and the energies' basis on other atoms.", "energies": "Single points on those structures, each with a search for lower electronic states, in x2c-TZVPPall (quadruple zeta from K on) with added diffuse functions, and with no counterpoise correction. Open shells are unrestricted, and so is a singlet where that lowers it. Each species has the spin that is lowest in ωB97M-V, which is the main method. ωB97M(2) is a double hybrid.", "CCSD(T)": "On restricted Hartree–Fock orbitals, in x2c-TZVPPall, plus MP2's change on going to x2c-QZVPPall with added diffuse functions. Hf to Hg instead have cc-pwCVTZ-PP and cc-pwCVQZ-PP, with core potentials. The valence is correlated, with any shells just under it, and the rest is frozen. It isn't extrapolated to a complete basis.", "thermal_terms": "An ideal gas at 1 bar, of rigid rotors with PBE0-D3(BJ)'s unscaled harmonic vibrations. The entropy of modes under about 100 cm⁻¹ is damped by Grimme's formula. Only one conformer counts, so entropies and free energies of floppy molecules are rough. All the methods share these terms, and the spin–orbit shift.", "charges_and_bond_orders": "Intrinsic charges and spin populations come from the DFT code's own form of intrinsic atomic orbitals, and bond orders are Wiberg–Mayer indices in similar orbitals.", "spin_orbit_coupling": "Its shift is that of self-consistent two-component PBE0, in a triple-zeta basis with spin–orbit core potentials on heavy atoms. A light degenerate radical has its first-order lowering instead, and a free F, Cl or Br atom has its hydride's shift plus that lowering (an atom's from the DFT code's built-in PBE atom)."}, "check_against_measurements": "This reaction counts as unchecked, as the check had too few cases like it. On 36 measured main-group bond enthalpies (nearly all to H, halogens or alkyls, and none of them to Ga or In), ωB97M-V is off by a mean of 10 kJ/mol (3.1%), and passes the marks that were set beforehand.", "check_of_the_search": "Of 139 random reactions that were searched again, with 2.5 times the effort and other random starts, 0 of 263 species and 2 of 32 saddles came out over 4 kJ/mol lower. The largest fall in a barrier was 41 kJ/mol (13%). The reaction enthalpies moved by a mean of 0.1 kJ/mol (0.04%). That leaves out 1 whose repeat hadn't ended.", "products_less_reactants": {"enthalpy_at_298_K_kJ_per_mol": {"ωB97M-V": 263.0, "PBE0-D3(BJ)": 248.1, "r²SCAN-D4": 236.9, "ωB97M(2)": 271.7, "CCSD(T)": 271.1}, "agreement": "The 5 values agree on its sign. They span 35 kJ/mol, or 13% of ωB97M-V's.", "its_parts_kJ_per_mol": {"ωB97M-V electronic energy": 275.7, "spin–orbit shift": -0.3, "PBE0-D3(BJ) zero-point energy": -15.6, "heating to 298 K": 3.2}, "PBE0-D3(BJ)_entropy_at_298_K_J_per_mol_K": 178, "ωB97M-V_Gibbs_energy_at_1_bar_kJ_per_mol": {"298 K": 210, "500 K": 174, "700 K": 139}, "D3(BJ)_dispersion's_part_of_PBE0's_value_kJ_per_mol": 16.0}, "the_broken_bond_in_PBE0-D3(BJ)": {"ligand": "NiPr2", "distances_Å": {"In–N": 2.024}, "bond_order": 1.01, "relaxed_force_constant_N_per_m": 285, "ligand's_intrinsic_charge_e": -0.29, "ligand's_Bader_charge_e": -0.52, "electronic_energy_to_part_the_unrelaxed_fragments_kJ_per_mol": 280, "their_relaxation_afterwards_kJ_per_mol": {"the rest": -4, "the ligand": -17}}, "ceilings_on_the_rate": {"method": "A rough ceiling, as no path was searched: the equilibrium constant, times the rate at which the two products would rejoin if every collision of hard spheres 5 Å across did so, and at most kT/h. A barrier to rejoining, a change of spin or the need to line up makes the real rate lower, perhaps by powers of ten. It's the forward rate alone, in the high-pressure limit, so a small molecule at a reactor's pressure can be far slower, and a surface far faster. The rates aren't checked against measurements, and an error of 10 kJ/mol changes one 8-fold at 300 °C. The methods share their entropies, whose error can be tenfold too, and isn't in the spread.", "200 °C": {"log10_of_the_rate_per_s": {"ωB97M-V": -10.0, "PBE0-D3(BJ)": -8.4, "r²SCAN-D4": -7.1, "ωB97M(2)": -11.0, "CCSD(T)": -10.9}, "spread_across_methods_in_powers_of_ten": 3.8, "in_ωB97M-V": {"set_by": "the products' parting", "ΔH_kJ_per_mol": 262, "log10_of_the_prefactor_of_exp(−ΔH/RT)_per_s": 18.9}}, "300 °C": {"log10_of_the_rate_per_s": {"ωB97M-V": -5.0, "PBE0-D3(BJ)": -3.6, "r²SCAN-D4": -2.6, "ωB97M(2)": -5.8, "CCSD(T)": -5.7}, "spread_across_methods_in_powers_of_ten": 3.2, "in_ωB97M-V": {"set_by": "the products' parting", "ΔH_kJ_per_mol": 261, "log10_of_the_prefactor_of_exp(−ΔH/RT)_per_s": 18.8}}, "400 °C": {"log10_of_the_rate_per_s": {"ωB97M-V": -1.5, "PBE0-D3(BJ)": -0.3, "r²SCAN-D4": 0.5, "ωB97M(2)": -2.2, "CCSD(T)": -2.1}, "spread_across_methods_in_powers_of_ten": 2.7, "in_ωB97M-V": {"set_by": "the products' parting", "ΔH_kJ_per_mol": 259, "log10_of_the_prefactor_of_exp(−ΔH/RT)_per_s": 18.6}}}, "species": [{"species": "InH2(NiPr2)", "name": "(diisopropylamido)dihydridoindium", "formula": "C6H16InN", "spin": "singlet", "starts_relaxed": {"by the learned potential": 32, "by DFT, until clearly higher": 3}, "in_PBE0-D3(BJ)": {"bonds_to_the_centre": [{"ligand": "H", "count": 2, "distances_Å": {"In–H": 1.713}, "bond_order": 0.93, "relaxed_force_constant_N_per_m": 195, "ligand's_intrinsic_charge_e": -0.17}, {"ligand": "NiPr2", "count": 1, "distances_Å": {"In–N": 2.024}, "bond_order": 1.01, "relaxed_force_constant_N_per_m": 285, "ligand's_intrinsic_charge_e": -0.29}], "angles_degrees": {"H–In–H": [129], "H–In–N": [112, 119]}, "centre's_charge_e": {"intrinsic": 0.63, "Bader": 1.22}, "dipole_moment_D": 0.56, "highest_filled_level_eV": -5.9, "orbital_gap_eV": 4.72, "zero_point_energy_kJ_per_mol": 541.6, "entropy_at_298_K_J_per_mol_K": 446, "strongest_harmonic_infrared_bands_[cm⁻¹,km/mol]": [[569, 158], [1224, 122], [1830, 146], [1839, 178], [3122, 128]], "atoms_Å": "In 0.000 0.000 0.000; H 1.298 0.634 -0.920; H -0.598 0.498 1.531; C -0.914 -1.219 -3.177; C -0.751 -2.195 -2.018; C 0.639 -2.822 -2.035; N -1.046 -1.568 -0.738; C -2.153 -2.130 0.024; C -3.495 -1.984 -0.690; C -1.911 -3.579 0.439; H -1.920 -0.796 -3.185; H -0.735 -1.708 -4.138; H -0.199 -0.396 -3.086; H -1.473 -3.004 -2.171; H 0.744 -3.544 -1.224; H 0.835 -3.331 -2.982; H 1.405 -2.052 -1.907; H -2.220 -1.543 0.946; H -3.690 -0.936 -0.926; H -3.517 -2.551 -1.624; H -4.309 -2.354 -0.063; H -2.728 -3.943 1.066; H -0.979 -3.665 1.000; H -1.845 -4.240 -0.429"}}, {"species": "InH2", "name": "indium dihydride", "formula": "H2In", "spin": "doublet", "⟨S²⟩_in_ωB97M-V": 0.753, "starts_relaxed": {"by the learned potential": 8, "by DFT, until clearly higher": 3}, "in_PBE0-D3(BJ)": {"bonds_to_the_centre": [{"ligand": "H", "count": 2, "distances_Å": {"In–H": 1.758}, "bond_order": 0.94, "relaxed_force_constant_N_per_m": 160, "ligand's_intrinsic_charge_e": -0.17}], "angles_degrees": {"H–In–H": [121]}, "centre's_charge_e": {"intrinsic": 0.35, "Bader": 0.72}, "centre's_intrinsic_spin_population": 0.8, "dipole_moment_D": 0.42, "highest_filled_level_eV": -5.42, "orbital_gap_eV": 2.86, "zero_point_energy_kJ_per_mol": 23.4, "entropy_at_298_K_J_per_mol_K": 234, "strongest_harmonic_infrared_bands_[cm⁻¹,km/mol]": [[605, 144], [1625, 130], [1686, 473]], "atoms_Å": "In 0.000 0.000 0.000; H 0.752 0.451 -1.524; H 0.871 -0.969 1.181"}}, {"species": "NiPr2", "name": "diisopropylaminyl radical", "formula": "C6H14N", "smiles": "CC(C)[N]C(C)C", "spin": "doublet", "⟨S²⟩_in_ωB97M-V": 0.754}], "run_times": ["search over shapes, conformers and spins, with the learned potential OrbMol-v2, 3 runs (3 to 24 atoms): 9 to 192 s each on 4 vCPUs (AMD EPYC).", "PBE0-D3(BJ) relaxations and vibrations, in the DFT code, 2 runs (21 to 24 atoms): 71 to 323 s each on 8 vCPUs (AMD EPYC).", "single points in four functionals, with PBE0's charges and bond orders, in the DFT code, 2 runs (21 to 24 atoms): 65 to 184 s each on 8 vCPUs (AMD EPYC).", "PBE0-D3(BJ) relaxations and vibrations, in the DFT code (3 atoms): 54 s on 4 vCPUs (AMD EPYC).", "single points in four functionals, with PBE0's charges and bond orders, in the DFT code (3 atoms): 19 s on 4 vCPUs (AMD EPYC).", "PBE0 single points without and with spin–orbit coupling, in the DFT code, 2 runs (21 to 24 atoms): 20 to 93 s each on 8 vCPUs (AMD EPYC).", "CCSD(T) in a triple-zeta basis, and MP2 in a quadruple-zeta one, in the DFT code, 2 runs (21 to 24 atoms): 416 to 586 s each on 32 vCPUs (AMD EPYC).", "PBE0 single points without and with spin–orbit coupling, in the DFT code (3 atoms): 9 s on 4 vCPUs (AMD EPYC).", "CCSD(T) in a triple-zeta basis, and MP2 in a quadruple-zeta one, in the DFT code (3 atoms): 17 s on 4 vCPUs (AMD EPYC).", "CCSD(T) in a triple-zeta basis, and MP2 in a quadruple-zeta one, in the DFT code, in which at least one calculation stopped for want of memory (21 atoms): 104 s on 16 vCPUs (AMD EPYC).", "PBE0-D3(BJ) single points of the two unrelaxed fragments, in the DFT code (21 atoms): 12 s on 8 vCPUs (AMD EPYC)."]}